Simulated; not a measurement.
{"material": "amorphous SiO₂/largely crystalline HfO₂ with an oxide layer of 75% Po and 25% Lu", "family": "dipole layers between amorphous silica and largely crystalline hafnia", "design": {"dopant": "Lu", "codopant": "Po", "share": 75}, "added_cations_1e14_per_cm2": {"Lu": 1.81, "Po": 5.44}, "method": "Learned potentials made this structure. NEP89 quenched the two films, and PET-MAD relaxed them, and then, with every mass set to 25 u, melted the middle of the stack at 5000 K, held it at 3200 K for 4.5 ps, cooled it to 1400 K in 9 ps and then to 100 K, and relaxed it. r²SCAN at 500 eV (PAW, Γ point, dipole correction) then relaxed it for up to 12 steps, towards 0.12 eV/Å. Atoms tagged 0 stayed where the potentials put them, and those tagged 2 moved as one body. The undoped stacks' and crystalline oxides' values were calculated beforehand in the DFT code, with the same PAW files. A threshold shift is the vacuum step of a blank, which is the same stack with a layer of HfO₂, less this stack's.", "check_against_measurements": "This method missed its check: for six elements, differences between mean shifts were 0.32 V off, where 0.25 was allowed and predicting no change gives 0.44. That supports a large change's direction, and not its size. The other quantities are unchecked. No measured shift was compared for Lu. No measured shift was compared for Po.", "limits": "There is no silicon channel, gate metal or fixed charge, and the layer was put at the interface by hand. The potentials have no explicit long-range electrostatics. PET-MAD's energies favour large dipoles more than r²SCAN's do, so it probably exaggerates differences between layers. The slab's free faces can set its gap. The melt's height is fixed by an assumed volume for each oxide, which the added thickness mostly repeats.", "note": "This is one small glass. Its step scatters from glass to glass by 0.6 to 1.2 V, depending on the layer, so only the mean of many is a prediction. A state's shares are as the DFT code divides it among the atoms, and another division would give other shares.", "zero_of_the_shifts": "The blank only adds HfO₂ to HfO₂, which should shift nothing, yet its vacuum step lies 0.26 ± 0.05 V from that of the stack with no layer, for an unknown cause. So the zero of these shifts is unsure by about that much, and those from the blank were mostly more negative than the measured ones.", "threshold_shift_of_all_cells_V": {"mean": -0.796, "standard_error": 0.071, "cells": 125, "mean_from_the_stack_with_no_layer": -0.527}, "r2SCAN": {"vacuum_step_hafnia_less_silica_eV": -1.175, "slab_gap_eV": 2.39, "highest_filled_state_shares": {"O": 0.93, "Si": 0.0, "Hf": 0.07, "Po": 0.0, "Lu": 0.0}, "lowest_empty_state_shares": {"O": 0.46, "Si": 0.02, "Hf": 0.01, "Po": 0.51, "Lu": 0.0}, "threshold_shift_V": 0.379, "largest_force_left_eV_per_angstrom": 0.034, "dopants": {"Lu": {"effective_coordination_number": 4.96, "oxygen_bond_angstrom": 2.183, "share_of_its_oxygens_on_Si": 0.4, "share_of_its_oxygens_on_Hf": 0.4}, "Po": {"effective_coordination_number": 3.56, "oxygen_bond_angstrom": 2.087, "share_of_its_oxygens_on_Si": 0.3, "share_of_its_oxygens_on_Hf": 0.5}}, "Si_O_Si_bridges": 40, "oxygens_on_one_Si": 16, "O_O_bonds": 0}, "structure_from_the_learned_potentials": {"cell_angstrom": [10.5, 10.5, 29.0], "elements": "O Si O O Si O O O Si O O O Si Si O O Si O O Si Si Si O O O O O O O Si Si O O Si O Si Si O Si O O O O O O O Si O O Si O Si O Si O Si O O O Si O O O Si O O Si Si O O O O O O Hf O O Hf O Hf O Hf O O Hf O O O O O O Hf O O Hf Hf O O Hf O Hf O O O O O O Hf Hf Hf O Hf O Hf Hf O Hf O O O O Hf O O O Hf Hf O O Hf O O O Hf O O Hf O O O Hf O O O O Po Po O O O O Po O O O O O Lu O Lu O O O Po Po Po O", "tags": "11101001111001111000000001101101110011010000100011111010011010010000101122212222121121212211212111112211211111222112112211221221122212111222122111111111111111111111111", "positions_angstrom": [[9.336, 5.647, 15.217], [8.218, 6.799, 15.1], [5.98, 6.186, 8.978], [5.727, 4.44, 7.158], [5.043, 8.608, 11.04], [9.86, 3.636, 5.758], [4.069, 10.345, 7.496], [9.059, 5.452, 10.07], [0.797, 1.28, 11.605], [6.982, 3.919, 9.569], [0.795, 9.578, 17.749], [3.89, 1.062, 5.154], [5.192, 7.603, 5.942], [6.909, 10.481, 9.451], [1.217, 4.492, 9.832], [3.193, 5.826, 9.019], [1.573, 5.908, 9.107], [2.062, 2.992, 5.507], [9.553, 6.292, 5.916], [6.739, 4.906, 8.315], [4.602, 10.347, 5.951], [10.162, 10.208, 6.384], [0.714, 2.523, 7.694], [4.682, 3.587, 5.07], [3.867, 2.398, 7.413], [1.186, 5.01, 17.846], [2.267, 0.847, 12.121], [0.279, 1.008, 5.586], [9.26, 2.737, 9.18], [9.604, 7.006, 9.79], [3.622, 2.554, 5.793], [0.729, 6.994, 10.008], [5.593, 8.329, 14.472], [5.995, 7.082, 13.521], [6.201, 0.14, 6.119], [4.479, 6.776, 8.786], [9.892, 1.439, 16.441], [0.625, 1.084, 10.017], [4.22, 1.172, 8.438], [3.382, 0.979, 9.781], [7.399, 4.626, 5.182], [4.439, 8.884, 5.244], [8.222, 4.952, 7.629], [5.248, 6.187, 5.147], [5.809, 1.057, 8.884], [1.017, 6.368, 7.623], [5.783, 4.693, 5.565], [9.318, 7.638, 8.252], [1.714, 5.22, 12.419], [1.674, 4.039, 11.356], [4.043, 2.943, 14.056], [3.693, 0.742, 11.367], [10.161, 0.376, 12.372], [8.778, 4.847, 6.082], [6.325, 9.348, 10.45], [7.301, 9.563, 6.622], [8.658, 9.953, 5.843], [0.632, 2.874, 11.885], [9.086, 2.742, 15.947], [10.303, 7.266, 7.007], [7.884, 0.807, 10.458], [10.142, 0.188, 7.938], [4.367, 7.405, 7.312], [8.537, 3.86, 10.107], [7.586, 9.566, 8.224], [0.325, 8.695, 6.354], [10.347, 1.604, 8.705], [0.586, 2.57, 6.079], [8.405, 3.367, 11.659], [6.732, 8.081, 6.219], [8.936, 8.063, 10.825], [4.22, 7.954, 9.84], [8.81, 9.527, 21.916], [5.31, 6.804, 22.115], [1.811, 8.279, 23.501], [8.913, 5.658, 17.957], [3.552, 1.883, 23.924], [0.057, 0.442, 22.394], [5.303, 4.275, 21.918], [0.057, 5.691, 22.402], [0.061, 0.525, 20.232], [5.312, 8.278, 23.505], [3.628, 5.549, 20.199], [0.038, 0.332, 15.467], [7.058, 0.44, 22.402], [5.162, 2.188, 19.216], [7.056, 1.88, 23.93], [7.005, 5.627, 20.319], [0.06, 9.574, 23.868], [1.808, 6.804, 22.113], [0.219, 7.685, 13.097], [8.775, 4.78, 19.74], [1.807, 1.555, 22.109], [7.491, 3.115, 19.786], [8.804, 3.027, 23.506], [1.8, 9.752, 19.657], [2.785, 3.242, 18.749], [4.29, 7.49, 16.875], [9.976, 4.317, 16.821], [5.556, 0.369, 16.91], [1.804, 3.026, 23.502], [7.063, 9.574, 23.878], [5.498, 7.401, 12.021], [8.969, 0.822, 17.657], [3.56, 7.134, 23.924], [7.999, 8.726, 17.852], [3.556, 5.015, 16.087], [5.608, 3.987, 19.784], [1.864, 4.64, 19.692], [5.381, 1.825, 15.283], [0.056, 1.88, 23.926], [3.558, 5.691, 22.4], [8.809, 6.805, 22.114], [1.955, 0.297, 16.355], [4.291, 7.177, 18.85], [8.807, 1.557, 22.112], [2.435, 3.534, 16.743], [1.387, 7.177, 15.683], [3.562, 9.577, 23.876], [0.061, 7.132, 23.929], [8.759, 8.329, 15.357], [8.954, 1.538, 19.463], [5.315, 9.525, 21.92], [5.308, 1.553, 22.116], [0.073, 5.465, 20.349], [8.811, 8.278, 23.502], [7.057, 5.69, 22.403], [0.838, 2.035, 17.064], [6.984, 6.586, 16.088], [3.557, 0.441, 22.399], [7.048, 4.323, 23.879], [1.814, 9.526, 21.915], [3.45, 0.201, 20.36], [5.304, 3.028, 23.504], [5.355, 5.707, 14.089], [3.338, 1.789, 16.09], [4.859, 0.309, 18.821], [8.798, 4.277, 21.921], [7.062, 7.13, 23.93], [1.804, 4.275, 21.919], [5.505, 5.19, 16.228], [0.05, 4.322, 23.875], [3.553, 4.326, 23.876], [5.505, 8.733, 19.122], [6.782, 0.488, 14.579], [9.269, 8.876, 12.691], [7.752, 1.585, 12.511], [7.658, 6.917, 13.524], [9.848, 8.263, 19.595], [3.01, 10.425, 18.053], [3.14, 3.361, 11.203], [9.995, 7.995, 17.528], [6.541, 2.864, 13.552], [2.957, 9.593, 15.151], [4.112, 9.709, 11.744], [7.328, 0.187, 20.04], [2.565, 7.936, 19.368], [0.721, 5.792, 14.126], [6.062, 3.341, 16.282], [6.738, 9.371, 15.956], [5.008, 1.629, 11.819], [9.824, 3.26, 18.832], [0.981, 4.154, 15.44], [3.261, 7.626, 15.109], [7.734, 8.62, 19.93], [4.828, 3.685, 12.424], [5.346, 5.351, 18.281]]}, "structure_after_r2SCAN": {"cell_angstrom": [10.5, 10.5, 29.0], "elements": "O Si O O Si O O O Si O O O Si Si O O Si O O Si Si Si O O O O O O O Si Si O O Si O Si Si O Si O O O O O O O Si O O Si O Si O Si O Si O O O Si O O O Si O O Si Si O O O O O O Hf O O Hf O Hf O Hf O O Hf O O O O O O Hf O O Hf Hf O O Hf O Hf O O O O O O Hf Hf Hf O Hf O Hf Hf O Hf O O O O Hf O O O Hf Hf O O Hf O O O Hf O O Hf O O O Hf O O O O Po Po O O O O Po O O O O O Lu O Lu O O O Po Po Po O", "tags": "11101001111001111000000001101101110011010000100011111010011010010000101122212222121121212211212111112211211111222112112211221221122212111222122111111111111111111111111", "positions_angstrom": [[9.384, 5.965, 15.125], [8.233, 7.076, 14.988], [5.978, 6.187, 8.986], [5.727, 4.44, 7.158], [4.992, 8.632, 10.984], [9.86, 3.636, 5.758], [4.069, 10.345, 7.496], [9.066, 5.472, 10.058], [0.818, 1.358, 11.603], [6.984, 3.923, 9.571], [0.842, 9.905, 17.654], [3.89, 1.062, 5.154], [5.192, 7.603, 5.942], [6.908, 10.484, 9.447], [1.193, 4.513, 9.806], [3.198, 5.817, 9.02], [1.577, 5.928, 9.1], [2.062, 2.992, 5.507], [9.553, 6.292, 5.916], [6.739, 4.906, 8.315], [4.602, 10.347, 5.951], [10.162, 10.208, 6.384], [0.714, 2.523, 7.694], [4.682, 3.587, 5.07], [3.867, 2.398, 7.413], [1.236, 5.386, 17.754], [2.288, 0.925, 12.129], [0.279, 1.008, 5.586], [9.24, 2.719, 9.182], [9.611, 7.023, 9.78], [3.622, 2.554, 5.793], [0.738, 7.016, 10.002], [5.634, 8.518, 14.273], [6.016, 7.208, 13.413], [6.201, 0.14, 6.119], [4.479, 6.776, 8.786], [9.918, 1.801, 16.385], [0.647, 1.12, 10.019], [4.22, 1.172, 8.438], [3.396, 1.001, 9.79], [7.399, 4.626, 5.182], [4.439, 8.884, 5.244], [8.222, 4.952, 7.629], [5.248, 6.187, 5.147], [5.813, 1.072, 8.885], [1.017, 6.368, 7.623], [5.783, 4.693, 5.565], [9.318, 7.638, 8.252], [1.764, 5.322, 12.345], [1.698, 4.103, 11.32], [4.016, 3.155, 13.969], [3.71, 0.782, 11.375], [10.169, 0.477, 12.367], [8.778, 4.847, 6.082], [6.285, 9.339, 10.402], [7.301, 9.563, 6.622], [8.658, 9.953, 5.843], [0.666, 2.95, 11.881], [9.123, 3.105, 15.88], [10.303, 7.266, 7.007], [7.874, 0.752, 10.51], [10.142, 0.188, 7.938], [4.367, 7.405, 7.312], [8.55, 3.882, 10.094], [7.586, 9.566, 8.224], [0.325, 8.695, 6.354], [10.347, 1.604, 8.705], [0.586, 2.57, 6.079], [8.425, 3.418, 11.646], [6.732, 8.081, 6.219], [8.939, 8.093, 10.79], [4.154, 7.981, 9.798], [8.859, 9.98, 21.801], [5.36, 7.257, 22.0], [1.861, 8.731, 23.386], [9.01, 6.121, 17.846], [3.602, 2.336, 23.81], [0.107, 0.895, 22.28], [5.353, 4.728, 21.804], [0.107, 6.144, 22.287], [0.109, 0.958, 20.118], [5.362, 8.731, 23.39], [3.693, 5.975, 20.08], [0.037, 0.682, 15.41], [7.108, 0.893, 22.287], [5.228, 2.606, 19.06], [7.106, 2.333, 23.815], [7.057, 6.117, 20.182], [0.11, 10.026, 23.753], [1.858, 7.257, 21.998], [0.263, 7.938, 12.991], [8.814, 5.23, 19.639], [1.856, 2.007, 21.994], [7.519, 3.57, 19.733], [8.854, 3.48, 23.391], [1.856, 10.167, 19.55], [2.821, 3.638, 18.71], [4.352, 7.943, 16.744], [10.031, 4.685, 16.738], [5.57, 0.649, 16.814], [1.854, 3.479, 23.387], [7.113, 10.027, 23.763], [5.452, 7.393, 11.918], [9.014, 1.201, 17.619], [3.609, 7.587, 23.81], [7.994, 9.096, 17.737], [3.599, 5.354, 16.04], [5.639, 4.396, 19.685], [1.915, 5.072, 19.607], [5.373, 2.066, 15.224], [0.106, 2.332, 23.811], [3.608, 6.144, 22.285], [8.859, 7.258, 21.999], [1.97, 0.633, 16.278], [4.347, 7.57, 18.723], [8.857, 2.01, 21.998], [2.478, 3.867, 16.699], [1.445, 7.46, 15.544], [3.612, 10.029, 23.761], [0.111, 7.585, 23.814], [8.724, 8.618, 15.198], [8.983, 1.967, 19.397], [5.365, 9.978, 21.805], [5.358, 2.006, 22.001], [0.115, 5.9, 20.236], [8.861, 8.731, 23.388], [7.107, 6.142, 22.288], [0.874, 2.386, 17.005], [7.002, 6.871, 15.986], [3.607, 0.893, 22.284], [7.097, 4.775, 23.764], [1.864, 9.978, 21.8], [3.499, 0.64, 20.248], [5.354, 3.481, 23.389], [5.393, 5.846, 14.014], [3.372, 2.125, 16.045], [4.908, 0.72, 18.747], [8.848, 4.73, 21.806], [7.112, 7.583, 23.815], [1.854, 4.728, 21.804], [5.539, 5.433, 16.121], [0.1, 4.775, 23.761], [3.603, 4.778, 23.762], [5.558, 9.116, 19.027], [6.765, 0.668, 14.476], [9.259, 9.03, 12.57], [7.706, 1.683, 12.524], [7.677, 7.073, 13.412], [9.828, 8.657, 19.476], [3.055, 10.817, 17.962], [3.167, 3.448, 11.138], [9.982, 8.362, 17.448], [6.543, 3.039, 13.497], [2.967, 9.923, 15.059], [4.106, 9.739, 11.741], [7.34, 0.627, 19.923], [2.638, 8.348, 19.262], [0.77, 6.06, 14.006], [6.074, 3.587, 16.196], [6.659, 9.543, 15.883], [5.018, 1.689, 11.832], [9.822, 3.686, 18.717], [1.033, 4.47, 15.373], [3.288, 7.972, 14.997], [7.745, 9.055, 19.826], [4.841, 3.784, 12.324], [5.391, 5.724, 18.154]]}, "run_times": ["melt and quench of 2 cells with the learned potential PET-MAD, 64 runs (167 atoms): 2,198 to 5,566 s each on 4 vCPUs (AMD EPYC, Intel Xeon).", "r²SCAN relaxation, 126 runs (167 atoms): 464 to 2,508 s each on 16 vCPUs (AMD EPYC, Intel Xeon).", "HSE06 single point, 4 runs (167 atoms): 649 to 1,400 s each on 16 vCPUs (AMD EPYC, Intel Xeon)."]}